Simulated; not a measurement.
{"formula": "K2Se", "space_group": "Fm-3m", "property": "relaxed structure and ground state", "method": {"name": "PBEsol", "program": "VASP 6.6.1", "in_general": "The crystal is relaxed with density functional theory in VASP, a plane-wave PAW code, using PBEsol, a GGA functional, with spin. DFT starts from a learned potential's guess (PET-MAD or PET-OMat) where that lies near the starting structure, and from the starting structure too where the guess goes far. A few collinear magnetic orders are tried wherever a moment survives, and the relaxation keeps the starting symmetry unless such an order lowers it. All this is at 0 K, for perfectly ordered crystals, without zero-point energy, spin–orbit coupling, a Hubbard U or long-range dispersion forces. VASP gives the energies, forces and stresses, and our own optimiser moves the atoms and the cell, with the stress corrected for the finite cutoff."}, "values": {"volume_Å3_per_atom": 36.7, "density_g_per_cm3": 2.37, "formation_energy_eV_per_atom": -1.092, "band_gap_eV": 2.12, "least_direct_gap_eV": 2.27, "magnetic_order": "none"}, "structure": {"cell": {"a": 7.608}, "sites": [["K", "8c", 0.25, 0.25, 0.25], ["Se", "4a", 0, 0, 0]], "relaxed_in": "PBEsol", "starting_structure": "a measured one from the Crystallography Open Database", "before_relaxation": {"space_group": "Fm-3m", "cell": {"a": 7.676}, "sites": [["K", "8c", 0.25, 0.25, 0.25], ["Se", "4a", 0, 0, 0]]}}, "measured": ["Measured at an unlisted temperature: a = 7.676 Å (Zintl et al., Zeitschrift für Elektrochemie und angewandte physikalische Chemie 40, 588, 1934; COD 1011376). Cells that old were often given in kX units, and so may be 0.2% too short. The relaxed volume is 2.6% smaller."], "notes_on_the_results": {"notes": ["Relaxed K₂Se: space group Fm-3m, 3 atoms in the primitive cell, 36.70 Å³ per atom, 2.37 g/cm³", "Neighbours: K has 4 Se at 3.29 Å [KSe₄ tetrahedron]. Se has 8 K at 3.29 Å [SeK₈ cube]. The shortest K–K distance is 3.80 Å.", "Formation energy: −1.092 eV per atom, from bcc K (space group Im-3m) and trigonal Se (space group P3_121).", "Magnetism: no moments survive from a start with parallel spins.", "Band gap (PBEsol): 2.12 eV, indirect, from X to Γ. The least direct gap is 2.27 eV, at Γ."]}, "run_times": {"this_calculation": ["VASP, PBEsol single point (3 atoms, 4×4×4 k-mesh, spin-polarised, light settings): 10 s on 16 vCPUs (AMD EPYC).", "The learned potential PET-OMat, finite-difference Hessian to precondition DFT's relaxation, 2 runs (3 atoms): 10 s each on 4 vCPUs (AMD EPYC).", "VASP, PBEsol relaxation, 2 runs (3 atoms): 14 s (4×4×4 k-mesh, 2 steps) and 21 s (6×6×6 k-mesh, 3 steps) on 16 vCPUs (AMD EPYC).", "VASP, PBEsol single point with band energies (3 atoms, 5×5×5 k-mesh, bands at 34 k-points): 14 s on 16 vCPUs (Intel Xeon).", "Together these used 17 vCPU-minutes."]}}